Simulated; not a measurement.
{"formula": "Au2AgSb", "space_group": "Pmc2_1", "property": "band gap", "method": {"name": "HSE06, without phonons or spin–orbit coupling, but for the values that name the coupling", "program": "dft", "known_error": "In our tests HSE06 closed several narrow gaps, of up to 0.3 eV, and an optical one of 0.75 eV. A zero can also be false where the real crystal has a lower symmetry."}, "values": {"band_gap_eV": 0.0, "band_gap_with_spin_orbit_eV": 0.0}, "structure": {"cell": {"a": 4.526, "b": 6.136, "c": 5.763}, "sites": [["Au", "2a", 0, 0.0351, 0], ["Au", "2b", 0.5, 0.3002, 0.008], ["Ag", "2a", 0, 0.4672, 0.2768], ["Sb", "2b", 0.5, 0.2281, 0.5204]], "relaxed_in": "r²SCAN", "starting_structure": "a calculated one from the Alexandria database"}, "ground_state": {"method": "r²SCAN", "program": "dft", "energy_above_hull_meV_per_atom": 101, "band_gap_eV": 0.0, "band_gap_with_spin_orbit_eV": 0.0, "magnetic_order": "none"}, "notes_on_the_results": {"notes": ["When HSE06 is made self-consistent with spin–orbit coupling, there is still no gap."]}, "run_times": {"this_property": ["HSE06 single point with band energies (8 atoms, 108 k-points, bands at 8 k-points): 51 s on 16 vCPUs (Intel Xeon).", "r²SCAN+SOC single point with band energies (8 atoms, 160 k-points, with a search for the band edges over many further k-points): 68 s on 16 vCPUs (Intel Xeon).", "HSE06+SOC single point with band energies (8 atoms, 108 k-points, bands at 5 k-points): 4.5 min on 32 vCPUs (Intel Xeon).", "Together these used 2.9 vCPU-hours."]}}